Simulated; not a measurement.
{"formula": "KNaMnSi4O10", "space_group": "P-1", "property": "dielectric response", "method": {"name": "r²SCAN+U (U = 1.7 eV on Mn) finite displacements for the vibrations and the Born charges, by forces and Berry phases, and HSE06 perturbation theory for the electronic permittivity, at 0 K, in its magnetic order", "program": "dft", "known_error": "In our tests of this method on magnetic insulators in which HSE06 gave a value, most of them with a U, the electronic permittivity was typically 5% from the measured one (12 crystals, whose mean errors reached 10%), and the static one typically 7% (15, many measured at room temperature, whose mean errors reached 21%)."}, "notes": ["Perturbation theory here doesn't take r²SCAN with spin, so the electronic permittivity is HSE06's, on the same structure.", "The indices and the reflectance, at normal incidence, hold well below the gap and above the vibrations, and the polarisability is by Clausius and Mossotti's relation. A single permittivity is a mean over directions, and the single index and the reflectance follow from the mean electronic permittivity. The principal indices are listed lowest first, and the birefringence is their spread.", "Tensors have x along a and y in the plane of a and b, and a Born tensor is that of the atom at its site's listed position, with a row for each direction of the field. An element's sites are numbered in the structure's order.", "The listed frequencies are harmonic, at Γ and transverse, with each degenerate set given once. Stability away from Γ wasn't calculated.", "The remaining notes are on the crystal's structure and ground state.", "In our tests on oxides of divalent Mn or Ni, the gap in r²SCAN with a U was mostly too narrow, by up to 1.8 eV.", "r²SCAN+U can choose the wrong magnetic order, or give one to a crystal that really has none."], "structure": {"cell": {"a": 7, "b": 8.171, "c": 9.989, "alpha": 105.76, "beta": 99.28, "gamma": 114.69}, "sites": [["K", "2i", 0.1652, 0.2982, 0.491], ["Na", "2i", 0.1604, 0.6257, 0.9105], ["Mn", "2i", 0.3399, 0.3936, 0.0912], ["Si", "2i", 0.0633, 0.8619, 0.2323], ["Si", "2i", 0.2929, 0.677, 0.3695], ["Si", "2i", 0.3686, 0.1347, 0.7684], ["Si", "2i", 0.4622, 0.796, 0.7127], ["O", "2i", 0.0341, 0.2859, 0.9327], ["O", "2i", 0.109, 0.0753, 0.7065], ["O", "2i", 0.1258, 0.7661, 0.3452], ["O", "2i", 0.1939, 0.4619, 0.2561], ["O", "2i", 0.2775, 0.0712, 0.2678], ["O", "2i", 0.328, 0.6838, 0.5367], ["O", "2i", 0.3688, 0.941, 0.784], ["O", "2i", 0.4205, 0.6352, 0.7806], ["O", "2i", 0.4653, 0.1725, 0.6346], ["O", "2i", 0.4996, 0.3216, 0.9167]], "relaxed_in": "r²SCAN+U (U = 1.7 eV on Mn)", "starting_structure": "a measured one from the Crystallography Open Database"}, "values": {"static_permittivity": 6.04, "electronic_permittivity": 2.37, "ionic_permittivity": 3.67, "refractive_index": 1.54, "principal_refractive_indices": [1.529, 1.543, 1.549], "birefringence": 0.02, "reflectance_below_the_gap": 0.045, "electronic_polarisability_Å3_per_formula_unit": 17.8, "static_permittivity_tensor": [[6.3, -0.12, 0.12], [-0.12, 5.74, -0.37], [0.12, -0.37, 6.08]], "electronic_permittivity_tensor": [[2.38, -0.02, 0], [-0.02, 2.35, 0.01], [0, 0.01, 2.38]], "born_charges_e": [{"site": "K", "mean": 1.21, "tensor": [[1.14, 0.03, -0.03], [0.01, 1.26, 0.04], [-0.03, 0, 1.23]]}, {"site": "Na", "mean": 1.08, "tensor": [[1.17, 0.02, 0.02], [0.06, 1.02, -0.02], [0.01, 0, 1.06]]}, {"site": "Mn", "mean": 2.16, "tensor": [[2.27, -0.02, -0.05], [-0.21, 1.75, -0.16], [0, -0.09, 2.45]]}, {"site": "Si1", "mean": 3.12, "tensor": [[3.36, 0.07, 0.39], [0.19, 3.05, 0.16], [0.15, 0.26, 2.93]]}, {"site": "Si2", "mean": 3.05, "tensor": [[2.97, -0.19, -0.05], [-0.12, 2.85, 0.11], [-0.05, -0.25, 3.33]]}, {"site": "Si3", "mean": 3.08, "tensor": [[3.37, -0.25, -0.17], [-0.08, 3.08, 0.18], [-0.17, 0.38, 2.8]]}, {"site": "Si4", "mean": 3.23, "tensor": [[2.96, -0.2, -0.01], [-0.11, 3.55, -0.09], [0.13, -0.13, 3.19]]}, {"site": "O1", "mean": -1.61, "tensor": [[-1.56, -0.03, -0.35], [-0.07, -1.15, -0.3], [-0.28, -0.3, -2.11]]}, {"site": "O2", "mean": -1.72, "tensor": [[-2.8, 0.01, -0.02], [-0.06, -1.11, -0.21], [-0.01, -0.2, -1.25]]}, {"site": "O3", "mean": -1.73, "tensor": [[-2.02, 0.71, -0.43], [0.54, -1.65, 0.37], [-0.33, 0.42, -1.51]]}, {"site": "O4", "mean": -1.6, "tensor": [[-1.48, 0.1, 0.32], [0.13, -1.52, -0.3], [0.32, -0.19, -1.78]]}, {"site": "O5", "mean": -1.75, "tensor": [[-1.89, -0.85, -0.21], [-0.79, -2.23, -0.25], [-0.24, -0.33, -1.14]]}, {"site": "O6", "mean": -1.81, "tensor": [[-1.06, 0.05, -0.13], [0.02, -1.31, 0.16], [-0.14, 0.25, -3.06]]}, {"site": "O7", "mean": -1.74, "tensor": [[-1.82, 0.88, 0.26], [0.75, -2.24, -0.16], [0.27, -0.23, -1.15]]}, {"site": "O8", "mean": -1.65, "tensor": [[-1.44, 0.25, -0.22], [0.31, -1.94, 0.48], [-0.27, 0.48, -1.56]]}, {"site": "O9", "mean": -1.66, "tensor": [[-1.74, -0.55, 0.41], [-0.52, -1.68, 0.28], [0.37, 0.32, -1.56]]}, {"site": "O10", "mean": -1.67, "tensor": [[-1.43, -0.04, 0.27], [-0.06, -1.72, -0.29], [0.27, -0.38, -1.86]]}], "infrared_active_frequencies_cm-1": [71, 89, 105, 107, 125, 126, 144, 146, 161, 172, 186, 207, 214, 222, 242, 245, 252, 277, 298, 322, 339, 349, 364, 401, 411, 415, 418, 451, 460, 474, 486, 519, 585, 624, 685, 736, 758, 787, 984, 996, 1009, 1019, 1030, 1037, 1077, 1080, 1108, 1138], "permittivity_that_each_adds": [0.35, 0.47, 0.03, 0.28, 0.06, 0.03, 0.18, 0.05, 0.18, 0.05, 0.1, 0.1, 0.04, 0.09, 0.03, 0.19, 0.0, 0.02, 0.08, 0.02, 0.01, 0.04, 0.04, 0.05, 0.03, 0.22, 0.04, 0.1, 0.04, 0.04, 0.02, 0.05, 0.07, 0.01, 0.04, 0.01, 0.01, 0.01, 0.13, 0.02, 0.05, 0.09, 0.06, 0.07, 0.01, 0.05, 0.01, 0.02], "other_optical_frequencies_cm-1": [53, 64, 67, 83, 95, 105, 125, 127, 133, 150, 158, 165, 168, 192, 198, 208, 230, 232, 254, 265, 274, 285, 322, 326, 347, 368, 384, 409, 417, 434, 441, 454, 483, 500, 514, 593, 666, 677, 704, 779, 792, 984, 996, 1004, 1015, 1018, 1035, 1091, 1104, 1109, 1129], "highest_polar_longitudinal_frequency_cm-1": 1181}, "measured": ["Measured: refractive index 1.557 (at 589 nm, greatest principal value).", "Measured: refractive index 1.557 (manaksite, greatest principal value, white light).", "Measured: refractive index 1.54 (manaksite, least principal value, white light)."], "ground_state": {"method": "r²SCAN+U", "program": "dft", "energy_above_hull_meV_per_atom": 0, "magnetic_order": "antiferromagnetic"}, "notes_on_the_results": {"notes": ["Of the 3.67 that the ions add to the mean permittivity, 0.47 comes from the vibration at 89 cm⁻¹ (kinetic energy 60% K and 32% O) and 0.35 from that at 71 cm⁻¹ (49% K and 40% O). The polar vibrations' mean frequency, weighted by what each adds and taken over inverse squares, is 136 cm⁻¹.", "The lowest optical vibration's kinetic energy is 62% O and 28% Si, and the highest one's 77% O and 23% Si.", "The structure's symmetry forbids piezoelectricity.", "For comparison, the crystal was relaxed again and calculated wholly in PBEsol, with a U of 3.9 eV on Mn. Its volume there is 1.1% larger. Its gap on the k-mesh is then 3.08 eV. That gives a mean electronic permittivity of 2.55 and a static one of 6.62, with the lowest vibration at 44 cm⁻¹. That relaxation, and any run in PBEsol with phonons or Berry phases, count in this record's times, but not in its values."]}, "run_times": {"this_property": ["r²SCAN+U finite-difference Γ-point phonons with their ground state (34 atoms, 24 k-points, spin-polarised): 30 min on 16 vCPUs (AMD EPYC).", "r²SCAN+U single point with Berry-phase polarisation, 103 runs (34 atoms, 36 k-points, spin-polarised): 15 to 68 s each on 16 vCPUs, summing to 67 min.", "HSE06 single point (34 atoms, 8 k-points, spin-polarised): 83 s on 16 vCPUs (Intel Xeon).", "HSE06 DFPT permittivity and Born charges with their ground state (34 atoms, 8 k-points, further k-points of its own for the field's response, spin-polarised): 13 min on 32 vCPUs (Intel Xeon).", "PBEsol+U single point, 2 runs (34 atoms, spin-polarised): 25 s (24 k-points) and 1.9 min (100 k-points) on 16 vCPUs (Intel Xeon).", "PBEsol+U relaxation (34 atoms, 24 k-points, spin-polarised, 7 steps): 21 s on 16 vCPUs (AMD EPYC).", "PBEsol+U single point with band energies, 2 runs (34 atoms, 100 k-points, spin-polarised): 59 s (bands at 92 k-points) and 3.1 min (bands at 30 k-points) on 16 vCPUs.", "PBEsol+U DFPT Γ-point phonons, permittivity and Born charges with their ground state (34 atoms, 24 k-points, further k-points of its own for the field's response, spin-polarised): 5.2 min on 16 vCPUs (AMD EPYC).", "Together these used 36 vCPU-hours."]}}